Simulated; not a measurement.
{"formula": "TlCeFeS3", "space_group": "Cmcm", "property": "magnetic ground state among collinear orders", "method": {"name": "r²SCAN+rVV10", "program": "dft", "known_error": "On compounds of Ce, Yb and the actinides in our tests, it told rightly whether a magnet has a net moment or is an antiferromagnet in 29 of 41, and gave moments to 30 of 43 that have no magnetic order. Its competing phases and elements may have used any of our builds. Put on one zero, their energies agreed within 0.13 meV per atom in nine of ten, but about one magnetic run in fifty ended in another state."}, "notes": ["The moments are spins alone, and a site's is that within a sphere whose radius is about 0.4 of its atom's shortest bond.", "A label such as S1 counts that element's sites, in the structure's order.", "The values with spin–orbit coupling rest on a further run, with no atom moved and the spins started along c. All the others leave it out. A small change in Ce's spin doesn't show that the coupling matters little.", "r²SCAN leaves the 4f electron of trivalent Ce at the Fermi level, which can make an insulator a metal. A partly filled 4f shell has several states in r²SCAN, and a calculation can end in one that is up to 0.1 eV per atom above the lowest.", "Plain r²SCAN's moments in the antiferromagnetic metals that we tested were about right where the measured ones are large, but 1 to 2 μB too high where those are about 2 μB or less. Plain r²SCAN also gives moments, small or large, to many metals that have no magnetic order.", "The moment on Ce is the spin alone, without the orbital moment, which opposes the spin and is usually larger."], "caution": "Some of these results are doubtful; see the notes after them.", "values": {"magnetic_order": "antiferromagnetic", "kind_of_order_is_decided_in_this_method": false, "net_moment_μB_per_formula_unit": 0.0, "site_moments_μB": {"Ce": [0.78, -0.78], "Fe": [3.21, -3.21], "S1": [0.1, -0.1], "S2": [0.08, -0.08]}, "with_spin_orbit": {"sizes_of_spin_moments_μB": {"Ce": 0.76, "Fe": 3.2}}, "without_it_on_the_same_k_points": {"sizes_of_spin_moments_μB": {"Ce": 0.78, "Fe": 3.21}}, "list_of_orders": [{"order": "the ground state's order (spins opposed in none of the Fe–Fe pairs at 4.02 Å, all at 7.27 Å, none of the Ce–Ce pairs at 5.34 Å, all of the Ce–Fe pairs at 3.37 Å and none at 7.07 Å)", "energy_meV_per_magnetic_atom": -85}, {"order": "Ce opposed to Fe (spins opposed in none of the Fe–Fe pairs at 4.02 Å, none at 7.27 Å, none of the Ce–Ce pairs at 5.34 Å, all of the Ce–Fe pairs at 3.37 Å and all at 7.07 Å)", "energy_meV_per_magnetic_atom": -85}, {"order": "spins opposed in none of the Fe–Fe pairs at 4.02 Å, none at 7.27 Å, all of the Ce–Ce pairs at 5.34 Å, half of the Ce–Fe pairs at 3.37 Å and half at 7.07 Å", "energy_meV_per_magnetic_atom": -63}, {"order": "spins opposed in all of the Fe–Fe pairs at 4.02 Å, half at 7.27 Å, none of the Ce–Ce pairs at 5.34 Å, half of the Ce–Fe pairs at 3.37 Å and all at 7.07 Å", "energy_meV_per_magnetic_atom": -61}, {"order": "parallel spins", "energy_meV_per_magnetic_atom": 0}]}, "structure": {"cell": {"a": 4.053, "b": 13.915, "c": 10.677}, "sites": [["Tl", "4c", 0, 0.2522, 0.25], ["Ce", "4a", 0, 0, 0], ["Fe", "4c", 0, 0.5306, 0.25], ["S", "4c", 0, 0.939, 0.25], ["S", "8f", 0, 0.3728, 0.5745]], "relaxed_in": "r²SCAN+rVV10", "starting_structure": "a calculated one from the Alexandria database"}, "ground_state": {"method": "r²SCAN+rVV10", "program": "dft", "energy_above_hull_meV_per_atom": 66}, "notes_on_the_results": {"notes": ["By their coarse meshes of k-points, the list's energies can be several meV off.", "The magnetic order is undecided, since the lowest states are too close to rank with confidence. One of them has a net moment of 3.0 μB per formula unit, and the values are for another. Fe spins are parallel out to 6.76 Å, and opposed in all of the Fe–Fe pairs at 7.25 Å and in none at 8.11 Å. Ce spins are parallel out to 6.70 Å, and opposed in all of the Ce–Ce pairs at 7.25 Å and in none at 8.11 Å. The spins form alternating (012) layers, 2.5 Å apart.", "This is the lowest state found from 12 collinear starts. The list's distances and energies, per Ce or Fe atom, are from rougher runs with fewer k-points, on the structure relaxed from parallel spins. With the two compared states relaxed and with the full k-points, this state lies 87 meV per Ce or Fe atom below parallel spins. The list leaves out further states, from −61 up.", "The ground state's bands, in r²SCAN+rVV10, touch or overlap only slightly, and that functional can close a real gap."]}}